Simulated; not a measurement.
{"formula": "Nb2Pd9Au", "space_group": "P4/mmm", "property": "Mössbauer parameters", "of": {"nucleus": "197Au"}, "method": {"name": "r²SCAN", "program": "dft", "known_error": "Those of linear gold(I) were 11 to 38% too small, and those of square-planar gold(III) up to 1.9 mm/s off, most of all where the measured one is near zero."}, "notes": ["Spin–orbit coupling is left out, which can move the gradients at and beside Au. In our tests it moved some heavy elements' by next to nothing, and Bi's in Bi₂Se₃ by over half."], "structure": {"cell": {"a": 3.946, "c": 11.866}, "sites": [["Nb", "2g", 0, 0, 0.3262], ["Pd", "1c", 0.5, 0.5, 0], ["Pd", "2e", 0, 0.5, 0.5], ["Pd", "2h", 0.5, 0.5, 0.3388], ["Pd", "4i", 0, 0.5, 0.1754], ["Au", "1a", 0, 0, 0]], "relaxed_in": "r²SCAN", "starting_structure": "a calculated one from the Alexandria database"}, "values": {"sites": {"Au": {"isomer_shift_mm_per_s": null, "quadrupole_splitting_mm_per_s": 0.45, "Vzz_1e21_V_per_m2": 4.24, "asymmetry": 0, "Vzz_axis": "along c"}}}, "ground_state": {"method": "r²SCAN", "program": "dft", "energy_above_hull_meV_per_atom": 6, "magnetic_order": "none"}, "notes_on_the_results": {"notes": ["The parameters are for atoms at rest. Velocities are for the γ ray of 77.3 keV. The splitting has the sign of eQVzz, for the ground level's tabulated quadrupole moment Q of +547 mb (Stone, IAEA, INDC(NDS)-0833, 2021).", "At Au the isomer shift comes out as +1.62 mm/s.", "At Au, a coarser mesh of k-points changes the quadrupole splitting by 0.05 mm/s.", "By Löwdin's projections in the DFT code, Au's d orbitals hold 9.75 electrons, and dxy + dx²−y² − (dxz + dyz)/2 − dz² is 0.00, with z along the axis of Vzz. These counts move charge from anions to cations, so they compare only between sites with like neighbours, and to about 0.03 electron. A positive imbalance makes Vzz more positive, but uneven p orbitals, which aren't counted, often outweigh it.", "The isomer shift is against a source in Pt, from the density at the nucleus by a straight line that is fitted to the measured shifts of 12 sites. It misses those by nearly a fifth of their range, so the shift isn't given as a value."]}, "run_times": {"this_property": ["r²SCAN single point with electric field gradients (12 atoms, 1,014 k-points): 94 s on 4 vCPUs (Intel Xeon).", "r²SCAN single point with electric field gradients on a coarser k-mesh as a check (12 atoms, 486 k-points): 53 s on 4 vCPUs (Intel Xeon).", "r²SCAN single point (12 atoms, 486 k-points): 30 s on 4 vCPUs (AMD EPYC).", "Together these used 12 vCPU-minutes."]}}